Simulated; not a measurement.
{"formula": "MgCdGe2P4", "space_group": "I-4", "property": "surface energy and band edges", "of": {"face": "(0 0 1)", "terminations": ["half a plane of P, with CdGe at 1.36 Å beneath it as cut", "half a plane of P, with MgGe at 1.32 Å beneath it as cut"]}, "method": {"name": "r²SCAN on a slab, with HSE06 for the band edges that are marked so", "program": "dft", "known_error": "In our tests on ten faces, ionisation energies were on average 0.4 eV off in HSE06 and 0.8 in r²SCAN, and up to 1.1 and 1.7 too low (MgO), and seven faces' affinities 0.3 and 0.4 eV off on average, and up to 0.9 and 1.2; the surface energy is untested."}, "notes": ["The band edges are the crystal's own, and leave out the face's states in the gap, which either side may hold.", "The cut leaves half of one plane on each side, and a face that ends in a whole plane can have very different values.", "The cut breaks 6.0 Ge–P (2.33 Å), 3.0 Cd–P (2.57 Å) and 3.0 Mg–P (2.53 Å) bonds per nm², for the two new faces together.", "The slab's two sides differ, so its energy and stress are their means, and any pair of numbers is in the order of the terminations.", "The slab is bare and stoichiometric. A learned potential (PET-OMat) chose its cut and starting positions, from which r²SCAN relaxed it, with its middle held. A reconstruction may have been missed.", "The remaining notes are on the crystal's structure and ground state.", "The gap in r²SCAN is typically 20 to 30% too narrow, by our tests."], "caution": "Some of these results are doubtful; see the notes after them.", "structure": {"cell": {"a": 5.76, "c": 10.725}, "sites": [["Mg", "2a", 0, 0, 0], ["Cd", "2c", 0, 0.5, 0.25], ["Ge", "2b", 0, 0, 0.5], ["Ge", "2d", 0, 0.5, 0.75], ["P", "8g", 0.218, 0.2529, 0.6233]], "relaxed_in": "r²SCAN", "starting_structure": "a calculated one from the Open Quantum Materials Database", "slab": {"atoms": 64, "thickness_A": 21.4, "surface_cell": {"a": 5.76, "b": 11.52, "gamma": 90.0}}}, "values": {"mean_surface_energy_J_per_m2": 0.89, "ionisation_energy_eV": [5.66, 5.61], "electron_affinity_eV": [3.9, 3.85], "ionisation_energy_hse06_eV": [5.9, 5.86], "electron_affinity_hse06_eV": [3.72, 3.68], "filled_surface_states_above_valence_top_eV": 0.43, "empty_surface_states_below_conduction_bottom_eV": 0.73, "mean_tensile_surface_stress_averaged_over_directions_N_per_m": 1.3, "outer_atoms_move_out_from_slab_middle_A": [{"P": 0.08}, {"P": 0.12}]}, "ground_state": {"method": "r²SCAN", "program": "dft", "energy_above_hull_meV_per_atom": 0, "magnetic_order": "none"}, "notes_on_the_results": {"notes": ["Relaxing forms new P–P bonds of 2.22 Å.", "It moves Ge atoms by up to 1.1 Å, so the values are of a face that has rearranged, and may no longer end as it was cut.", "Another cut of this face gives 0.93 J/m², as the mean of its two sides.", "Another cut of this face, which the learned potential puts about as low or lower, wasn't calculated to the end or failed a check."]}, "run_times": {"this_property": ["The learned potential PET-OMat, first guess at the structure, which DFT may not use (8 atoms): 9 s on 4 vCPUs (Intel Xeon).", "The learned potential PET-OMat, screening and relaxations of candidate slabs, 3 runs (at most 128 atoms): from 72 s (1 face) to 6.4 min (14 faces) on 16 vCPUs (AMD EPYC), summing to 9.1 min.", "r²SCAN single point, 25 runs: from 14 s (16 atoms, 105 k-points) to 3.6 min (64 atoms, 54 k-points, cell with vacuum) on 16 vCPUs (AMD EPYC), summing to 21 min.", "r²SCAN single point, 10 runs: from 10 s (8 atoms, 60 k-points) to 44 s (16 atoms, 105 k-points) on 4 vCPUs, summing to 3.8 min.", "r²SCAN relaxation in a fixed cell, 7 runs (cell with vacuum): from 16 s (24 atoms, 9 k-points, 6 steps) to 2.0 min (64 atoms, 12 k-points, 7 steps) on 16 vCPUs (AMD EPYC), summing to 6.1 min.", "r²SCAN relaxation in a fixed cell (48 atoms, 6 k-points, cell with vacuum, 7 steps): 2.8 min on 4 vCPUs (Intel Xeon 6975P-C).", "r²SCAN single point with band energies, 4 runs (cell with vacuum): from 44 s (40 atoms, 9 k-points, bands at 20 k-points) to 2.4 min (64 atoms, 15 k-points, bands at 22 k-points) on 16 vCPUs (AMD EPYC), summing to 6.8 min.", "r²SCAN single point with band energies (8 atoms, 4×4×4 k-mesh, bands at 1 k-point): 6 s on 4 vCPUs (AMD EPYC).", "HSE06 single point with band energies (8 atoms, 4×4×4 k-mesh, bands at 2 k-points): 26 s on 16 vCPUs (Intel Xeon).", "HSE06 single point, 4 runs (cell with vacuum): from 2.2 min (24 atoms, 4 k-points) to 33 min (48 atoms, 6 k-points) on 16 vCPUs (AMD EPYC), summing to 85 min.", "Together these used 35 vCPU-hours.", "These runs were for 6 cuts of its faces together."]}}